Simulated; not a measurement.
{"series": "Ions by the loss of X from BClX2, in the gas", "what_changes": "the ligand X", "about": "These values are gathered from the members' own records, and the series may have further members that aren't given here. A pair of members is compared in the methods that have both. The methods disagree on it if two put it in opposite orders, each by more than any stated margin, and it's otherwise too close to tell if one is within that margin. Signs are counted likewise. A percentage is null where the mean size is within the margin. Agreement between methods doesn't show that they're right.", "quantities": [{"quantity": "the threshold at 0 K of dissociative attachment, with the electron on what is lost, in eV", "methods_and_checks": ["A threshold is the least energy that an electron has to bring for the parts at rest, with no barrier or resonance calculated, and a negative one means that the step gives out energy. Single points in PySCF, in a triple-zeta basis with diffuse functions (quadruple zeta for CCSD(T)), on ωB97X-D3(BJ) structures, with a shared spin–orbit shift and, unless the value is vertical, zero-point energy. A member may never have been made. Each ion has the lowest form that any start reached. Other isomers weren't searched for, and may lie lower. Thresholds of attachment aren't checked against measurements."], "members": [{"member": "e⁻ + BMe2Cl → BMeCl + CH3⁻ (X = Me)", "ωB97M-V": 4.5, "PBE0-D3(BJ)": 4.43, "r²SCAN-D4": 4.26, "B2GP-PLYP-D3(BJ)": 4.44, "CCSD(T)": 4.39}, {"member": "e⁻ + BEt2Cl → BEtCl + C2H5⁻ (X = Et)", "ωB97M-V": 4.65, "PBE0-D3(BJ)": 4.56, "r²SCAN-D4": 4.39, "B2GP-PLYP-D3(BJ)": 4.57, "CCSD(T)": 4.55}, {"member": "e⁻ + BF2Cl → BFCl + F⁻ (X = F)", "ωB97M-V": 3.94, "PBE0-D3(BJ)": 3.81, "r²SCAN-D4": 3.76, "B2GP-PLYP-D3(BJ)": 3.81, "CCSD(T)": 3.89}, {"member": "e⁻ + BClBr2 → BClBr + Br⁻ (X = Br)", "ωB97M-V": 1.03, "PBE0-D3(BJ)": 0.95, "r²SCAN-D4": 0.82, "B2GP-PLYP-D3(BJ)": 0.97, "CCSD(T)": 0.95}, {"member": "e⁻ + BClI2 → BClI + I⁻ (X = I)", "ωB97M-V": 0.44, "PBE0-D3(BJ)": 0.4, "r²SCAN-D4": 0.23, "B2GP-PLYP-D3(BJ)": 0.44, "CCSD(T)": 0.36}, {"member": "e⁻ + BCl(NH2)2 → BCl(NH2) + NH2⁻ (X = NH2, amido)", "ωB97M-V": 4.92, "PBE0-D3(BJ)": 4.82, "r²SCAN-D4": 4.64, "B2GP-PLYP-D3(BJ)": 4.8, "CCSD(T)": 4.75}, {"member": "e⁻ + BCl(NMe2)2 → BCl(NMe2) + NMe2⁻ (X = NMe2, dimethylamido)", "ωB97M-V": 4.37, "PBE0-D3(BJ)": 4.16, "r²SCAN-D4": 3.95, "B2GP-PLYP-D3(BJ)": 4.24, "CCSD(T)": 4.27}, {"member": "e⁻ + BCl(OH)2 → BCl(OH) + OH⁻ (X = OH, hydroxo)", "ωB97M-V": 4.64, "PBE0-D3(BJ)": 4.54, "r²SCAN-D4": 4.42, "B2GP-PLYP-D3(BJ)": 4.49, "CCSD(T)": 4.51}], "agreement": {"margin": 0.05, "all methods": {"on_each_member's_sign": {"agree": 8, "disagree": 0}, "on_each_pair's_order": {"agree": 26, "disagree": 0, "too_close_to_tell": 2}}, "PBE0-D3(BJ) against ωB97M-V": {"on_each_member's_sign": {"agree": 8, "disagree": 0}, "on_each_pair's_order": {"agree": 27, "disagree": 0, "too_close_to_tell": 1}, "mean_difference": -0.103, "mean_absolute_difference_as_percent_of_the_mean_size": 2.9, "mean_absolute_difference_in_changes_between_members_as_percent_of_their_mean_size": 3.0}, "r²SCAN-D4 against ωB97M-V": {"on_each_member's_sign": {"agree": 8, "disagree": 0}, "on_each_pair's_order": {"agree": 27, "disagree": 0, "too_close_to_tell": 1}, "mean_difference": -0.253, "mean_absolute_difference_as_percent_of_the_mean_size": 7.1, "mean_absolute_difference_in_changes_between_members_as_percent_of_their_mean_size": 4.3}, "B2GP-PLYP-D3(BJ) against ωB97M-V": {"on_each_member's_sign": {"agree": 8, "disagree": 0}, "on_each_pair's_order": {"agree": 26, "disagree": 0, "too_close_to_tell": 2}, "mean_difference": -0.0912, "mean_absolute_difference_as_percent_of_the_mean_size": 2.6, "mean_absolute_difference_in_changes_between_members_as_percent_of_their_mean_size": 3.2}, "CCSD(T) against ωB97M-V": {"on_each_member's_sign": {"agree": 8, "disagree": 0}, "on_each_pair's_order": {"agree": 27, "disagree": 0, "too_close_to_tell": 1}, "mean_difference": -0.103, "mean_absolute_difference_as_percent_of_the_mean_size": 2.9, "mean_absolute_difference_in_changes_between_members_as_percent_of_their_mean_size": 2.3}}}, {"quantity": "the threshold at 0 K of dissociative ionisation, in eV", "methods_and_checks": ["A threshold is the least energy that an electron has to bring for the parts at rest, with no barrier or resonance calculated, and a negative one means that the step gives out energy. Single points in PySCF, in a triple-zeta basis with diffuse functions (quadruple zeta for CCSD(T)), on ωB97X-D3(BJ) structures, with a shared spin–orbit shift and, unless the value is vertical, zero-point energy. A member may never have been made. Each ion has the lowest form that any start reached. Other isomers weren't searched for, and may lie lower. The check that follows covers only the members that are marked as within it. On 16 measured thresholds of dissociative ionisation (of halomethanes, three hydrides and three carbonyls), ωB97M-V is off by a mean of 0.25 eV (2.1%), which passes the limit of 3% that was set beforehand, as do its trends."], "members": [{"member": "e⁻ + BMe2Cl → BMeCl⁺ + CH3 + 2 e⁻ (X = Me)", "ωB97M-V": 11.08, "PBE0-D3(BJ)": 11.11, "r²SCAN-D4": 10.92, "B2GP-PLYP-D3(BJ)": 11.03, "CCSD(T)": 11.14}, {"member": "e⁻ + BEt2Cl → BEtCl⁺ + C2H5 + 2 e⁻ (X = Et)", "ωB97M-V": 10.83, "PBE0-D3(BJ)": 10.82, "r²SCAN-D4": 10.64, "B2GP-PLYP-D3(BJ)": 10.77, "CCSD(T)": 10.92}, {"member": "e⁻ + BF2Cl → BFCl⁺ + F + 2 e⁻ (X = F)", "ωB97M-V": 15.0, "PBE0-D3(BJ)": 15.01, "r²SCAN-D4": 15.07, "B2GP-PLYP-D3(BJ)": 15.01, "CCSD(T)": 15.09}, {"member": "e⁻ + BClBr2 → BClBr⁺ + Br + 2 e⁻ (X = Br)", "ωB97M-V": 11.36, "PBE0-D3(BJ)": 11.53, "r²SCAN-D4": 11.5, "B2GP-PLYP-D3(BJ)": 11.38, "CCSD(T)": 11.43}, {"member": "e⁻ + BClI2 → BClI⁺ + I + 2 e⁻ (X = I)", "ωB97M-V": 10.29, "PBE0-D3(BJ)": 10.49, "r²SCAN-D4": 10.39, "B2GP-PLYP-D3(BJ)": 10.32, "CCSD(T)": 10.32}, {"member": "e⁻ + BCl(NH2)2 → BCl(NH2)⁺ + NH2 + 2 e⁻ (X = NH2, amido)", "ωB97M-V": 12.27, "PBE0-D3(BJ)": 12.29, "r²SCAN-D4": 12.15, "B2GP-PLYP-D3(BJ)": 12.25, "CCSD(T)": 12.33}, {"member": "e⁻ + BCl(NMe2)2 → BCl(NMe2)⁺ + NMe2 + 2 e⁻ (X = NMe2, dimethylamido)", "ωB97M-V": 11.1, "PBE0-D3(BJ)": 11.06, "r²SCAN-D4": 10.9, "B2GP-PLYP-D3(BJ)": 11.06, "CCSD(T)": 11.22}, {"member": "e⁻ + BCl(OH)2 → BCl(OH)⁺ + OH + 2 e⁻ (X = OH, hydroxo)", "ωB97M-V": 13.26, "PBE0-D3(BJ)": 13.27, "r²SCAN-D4": 13.24, "B2GP-PLYP-D3(BJ)": 13.25, "CCSD(T)": 13.37}], "agreement": {"margin": 0.05, "all methods": {"on_each_member's_sign": {"agree": 8, "disagree": 0}, "on_each_pair's_order": {"agree": 27, "disagree": 0, "too_close_to_tell": 1}}, "PBE0-D3(BJ) against ωB97M-V": {"on_each_member's_sign": {"agree": 8, "disagree": 0}, "on_each_pair's_order": {"agree": 27, "disagree": 0, "too_close_to_tell": 1}, "mean_difference": 0.0488, "mean_absolute_difference_as_percent_of_the_mean_size": 0.5, "mean_absolute_difference_in_changes_between_members_as_percent_of_their_mean_size": 5.4}, "r²SCAN-D4 against ωB97M-V": {"on_each_member's_sign": {"agree": 8, "disagree": 0}, "on_each_pair's_order": {"agree": 27, "disagree": 0, "too_close_to_tell": 1}, "mean_difference": -0.0475, "mean_absolute_difference_as_percent_of_the_mean_size": 1.1, "mean_absolute_difference_in_changes_between_members_as_percent_of_their_mean_size": 9.4}, "B2GP-PLYP-D3(BJ) against ωB97M-V": {"on_each_member's_sign": {"agree": 8, "disagree": 0}, "on_each_pair's_order": {"agree": 27, "disagree": 0, "too_close_to_tell": 1}, "mean_difference": -0.015, "mean_absolute_difference_as_percent_of_the_mean_size": 0.3, "mean_absolute_difference_in_changes_between_members_as_percent_of_their_mean_size": 2.3}, "CCSD(T) against ωB97M-V": {"on_each_member's_sign": {"agree": 8, "disagree": 0}, "on_each_pair's_order": {"agree": 27, "disagree": 0, "too_close_to_tell": 1}, "mean_difference": 0.0788, "mean_absolute_difference_as_percent_of_the_mean_size": 0.7, "mean_absolute_difference_in_changes_between_members_as_percent_of_their_mean_size": 2.0}}}, {"quantity": "the threshold at 0 K of dissociative attachment, with the electron on what remains, in eV", "methods_and_checks": ["A threshold is the least energy that an electron has to bring for the parts at rest, with no barrier or resonance calculated, and a negative one means that the step gives out energy. Single points in PySCF, in a triple-zeta basis with diffuse functions (quadruple zeta for CCSD(T)), on ωB97X-D3(BJ) structures, with a shared spin–orbit shift and, unless the value is vertical, zero-point energy. A member may never have been made. Each ion has the lowest form that any start reached. Other isomers weren't searched for, and may lie lower. Thresholds of attachment aren't checked against measurements."], "members": [{"member": "e⁻ + BMe2Cl → BMeCl⁻ + CH3 (X = Me)", "ωB97M-V": 3.87, "PBE0-D3(BJ)": 3.92, "r²SCAN-D4": 3.76, "B2GP-PLYP-D3(BJ)": 3.88, "CCSD(T)": 3.74}, {"member": "e⁻ + BEt2Cl → BEtCl⁻ + C2H5 (X = Et)", "ωB97M-V": 3.64, "PBE0-D3(BJ)": 3.66, "r²SCAN-D4": 3.5, "B2GP-PLYP-D3(BJ)": 3.65, "CCSD(T)": 3.55}, {"member": "e⁻ + BF2Cl → BFCl⁻ + F (X = F)", "ωB97M-V": 5.81, "PBE0-D3(BJ)": 5.86, "r²SCAN-D4": 5.93, "B2GP-PLYP-D3(BJ)": 5.91, "CCSD(T)": 5.81}, {"member": "e⁻ + BClBr2 → BClBr⁻ + Br (X = Br)", "ωB97M-V": 2.69, "PBE0-D3(BJ)": 2.89, "r²SCAN-D4": 2.89, "B2GP-PLYP-D3(BJ)": 2.83, "CCSD(T)": 2.62}, {"member": "e⁻ + BClI2 → BClI⁻ + I (X = I)", "ωB97M-V": 1.61, "PBE0-D3(BJ)": 1.86, "r²SCAN-D4": 1.79, "B2GP-PLYP-D3(BJ)": 1.81, "CCSD(T)": 1.54}, {"member": "e⁻ + BCl(NH2)2 → BCl(NH2)⁻ + NH2 (X = NH2, amido)", "ωB97M-V": 4.83, "PBE0-D3(BJ)": 4.87, "r²SCAN-D4": 4.74, "B2GP-PLYP-D3(BJ)": 4.87, "CCSD(T)": 4.74}, {"member": "e⁻ + BCl(NMe2)2 → BCl(NMe2)⁻ + NMe2 (X = NMe2, dimethylamido)", "ωB97M-V": 4.18, "PBE0-D3(BJ)": 4.17, "r²SCAN-D4": 4.01, "B2GP-PLYP-D3(BJ)": 4.27, "CCSD(T)": 4.18}, {"member": "e⁻ + BCl(OH)2 → BCl(OH)⁻ (as loosely held pieces) + OH (X = OH, hydroxo)", "note": "BCl(OH)⁻ has 1 stretched or broken B–Cl bond (3.95 Å). Without the long bond, its pieces are BOH (Hirshfeld charge -0.41) and Cl (Hirshfeld charge -0.59). So this value isn't comparable with an intact ion's.", "ωB97M-V": 4.26, "PBE0-D3(BJ)": 4.37, "r²SCAN-D4": 4.31, "B2GP-PLYP-D3(BJ)": 4.32, "CCSD(T)": 4.26}], "agreement": {"margin": 0.05, "all methods": {"on_each_member's_sign": {"agree": 8, "disagree": 0}, "on_each_pair's_order": {"agree": 27, "disagree": 0, "too_close_to_tell": 1}}, "PBE0-D3(BJ) against ωB97M-V": {"on_each_member's_sign": {"agree": 8, "disagree": 0}, "on_each_pair's_order": {"agree": 28, "disagree": 0}, "mean_difference": 0.0888, "mean_absolute_difference_as_percent_of_the_mean_size": 2.4, "mean_absolute_difference_in_changes_between_members_as_percent_of_their_mean_size": 6.9}, "r²SCAN-D4 against ωB97M-V": {"on_each_member's_sign": {"agree": 8, "disagree": 0}, "on_each_pair's_order": {"agree": 28, "disagree": 0}, "mean_difference": 0.005, "mean_absolute_difference_as_percent_of_the_mean_size": 3.4, "mean_absolute_difference_in_changes_between_members_as_percent_of_their_mean_size": 11.9}, "B2GP-PLYP-D3(BJ) against ωB97M-V": {"on_each_member's_sign": {"agree": 8, "disagree": 0}, "on_each_pair's_order": {"agree": 27, "disagree": 0, "too_close_to_tell": 1}, "mean_difference": 0.0813, "mean_absolute_difference_as_percent_of_the_mean_size": 2.1, "mean_absolute_difference_in_changes_between_members_as_percent_of_their_mean_size": 5.2}, "CCSD(T) against ωB97M-V": {"on_each_member's_sign": {"agree": 8, "disagree": 0}, "on_each_pair's_order": {"agree": 28, "disagree": 0}, "mean_difference": -0.0562, "mean_absolute_difference_as_percent_of_the_mean_size": 1.5, "mean_absolute_difference_in_changes_between_members_as_percent_of_their_mean_size": 3.9}}}]}